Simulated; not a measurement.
{"formula": "TbLuCu2O2Se2", "space_group": "P4mm", "property": "relaxed structure and formation energy", "method": {"name": "r²SCAN", "program": "our DFT code", "known_error": "On compounds of trivalent lanthanides with 4f in the core in our tests, it missed measured volumes by 1.5% and five formation enthalpies by 0.1 eV per atom on average. Its competing phases and elements may have used any of our builds. Put on one zero, their energies agreed within 0.13 meV per atom in nine of ten, but about one magnetic run in fifty ended in another state."}, "notes": ["A learned potential took the relaxation's first steps, and DFT finished it. No distortion of lower symmetry was looked for, except any that an order of spins or orbitals brings, so the crystal may be unstable against one.", "The hull is built from a list of measured and predicted phases of these elements, in the same method. Most of those were relaxed by a learned potential and then loosely by DFT, which in a few left the potential's cell as it was.", "A label such as Se1 counts that element's sites, in the structure's order.", "Our list of phases has no other structure of this formula, so none was compared.", "Tb is calculated as trivalent, with its 4f electrons held in the core, so their moment and levels are left out. Its PAW file is pslibrary's, regenerated with an added f projector that was set by agreement with VASP.", "Holding 4f in the core leaves false steps in formation energy from one lanthanide to the next. In our tests against measurement, and relative to La₂O₃, the sesquioxides in plain r²SCAN are bound too weakly by 0.4 eV for each Pr, 0.25 for Nd and 0.1 for Sm, and too strongly by up to 0.1 for Tb to Er and 0.2 for Tm. Gd's and Lu's, with 4f in the valence, are 0.15 and 0.2 too weak on that scale. The steps are smaller in alloys. The energy above the hull mostly cancels these steps. A frozen 4f shell overstates the lanthanides' contraction. In our r²SCAN tests against measured cells, insulators' volumes were typically 2% too large with Pr or Nd and 1 to 2% too small with Dy to Tm, against 0.5% too large with Y, La or Lu. Tb's filled 4f level can really lie above the anions' bands, and narrow the gap greatly. Tb₂O₃'s measured optical gap is 3.8 eV (quoted by Gillen et al., arXiv:1208.0503), while in our test HSE06 gave 5.1 with Tb's 4f shell frozen.", "r²SCAN puts Cu's and Ag's filled d levels too high, so such a compound's gap is typically 0.6 to 1.1 eV too narrow, and can close."], "values": {"formation_energy_eV_per_atom": -2.16, "energy_above_hull_meV_per_atom": 24, "band_gap_eV": 1.61, "gap_is_direct": true, "least_direct_gap_eV": 1.61, "density_g_per_cm3": 8.39, "volume_Å3_per_atom": 16.1, "magnetic_order_without_4f_moments": "none", "dimensions_of_bonding": 3, "is_polar": true, "nearest_neighbours_Å": {"Lu–O": 2.19, "Tb–O": 2.25, "Cu–Se": 2.5}, "neighbours": {"Tb": "4 O at 2.25 Å and 4 Se at 3.17 Å [TbO₄Se₄ square antiprism; 1 more Se at 3.89 Å]", "Lu": "4 O at 2.19 Å and 4 Se at 3.19 Å [1 more Se at 3.86 Å]", "Cu": "4 Se (2 at 2.50 and 2 at 2.51 Å) and 4 Cu at 2.72 Å [CuSe₄ tetrahedron, angles 100 to 114°]", "O": "2 Lu at 2.19 Å and 2 Tb at 2.25 Å", "Se1": "4 Cu at 2.50 Å and 4 Lu at 3.19 Å", "Se2": "4 Cu at 2.51 Å and 4 Tb at 3.17 Å"}, "shortest_distances_of_other_pairs_Å": {"Tb–Lu": 3.51, "Tb–Cu": 3.77, "Lu–Cu": 3.79, "Tb–Tb": 3.84, "Lu–Lu": 3.84}, "lowest_mixture_of_other_formulas": [{"formula": "Cu3Se2", "space_group": "P-42_1m", "share_of_atoms": 0.312, "formation_energy_eV_per_atom": -0.191, "structure_is_from": "the Materials Project"}, {"formula": "Lu2O2Se", "space_group": "P6_3/mmc", "share_of_atoms": 0.312, "formation_energy_eV_per_atom": -3.354, "structure_is_from": "our own calculations"}, {"formula": "Tb2O2Se", "space_group": "P-3m1", "share_of_atoms": 0.312, "formation_energy_eV_per_atom": -3.445, "structure_is_from": "the Materials Project"}, {"formula": "Cu", "share_of_atoms": 0.062}], "energy_above_that_mixture_meV_per_atom": 24}, "structure": {"cell": {"a": 3.841, "c": 8.733}, "sites": [["Tb", "1a", 0, 0, 0], ["Lu", "1b", 0.5, 0.5, 0.2545], ["Cu", "2c", 0.5, 0, 0.6282], ["O", "2c", 0.5, 0, 0.1333], ["Se", "1a", 0, 0, 0.4456], ["Se", "1b", 0.5, 0.5, 0.8128]], "relaxed_in": "r²SCAN", "before_relaxation": {"source": "a calculated one from the Open Quantum Materials Database", "space_group": "P4mm", "cell": {"a": 3.828, "c": 8.722}, "sites": [["Tb", "1a", 0, 0, 0], ["Lu", "1b", 0.5, 0.5, 0.2556], ["Cu", "2c", 0.5, 0, 0.63], ["O", "2c", 0.5, 0, 0.1356], ["Se", "1a", 0, 0, 0.4461], ["Se", "1b", 0.5, 0.5, 0.8157]]}}, "notes_on_the_results": {"notes": ["Through its 4 O and 4 Se, Tb shares faces with 4 Tb, edges with 4 Lu and 4 Cu, and corners with 4 Tb and 8 Cu. Through its 4 O and 4 Se, Lu shares faces with 4 Lu, edges with 4 Tb and 4 Cu, and corners with 4 Lu and 8 Cu. Through its 4 Se, Cu shares edges with 2 Tb, 2 Lu and 4 Cu, and corners with 4 Tb, 4 Lu and 4 Cu (Cu–Se–Cu 100 to 101°).", "The formation energy is relative to hcp Tb (taken without spin, though weak 5d moments would lower that metal by about 20 meV per atom in r²SCAN with 4f frozen), hcp Lu (ferromagnetic in r²SCAN, unlike the real metal; the moments lower that metal by about 25 meV per Lu atom), fcc Cu, O₂ molecules and trigonal Se.", "No moments survive from a start with parallel spins.", "The band gap is direct, at Γ."]}, "run_times": {"relaxation_and_ground_state": ["The learned potential PET-OMat, first guess at the structure, which DFT may not use (8 atoms): 12 s on 4 vCPUs (AMD EPYC).", "Our DFT code, r²SCAN single point, 2 runs (8 atoms): 17 s (72 k-points, spin-polarised) and 27 s (294 k-points) on 4 vCPUs (Intel Xeon).", "Our DFT code, r²SCAN relaxation (8 atoms, 72 k-points, 6 steps): 27 s on 4 vCPUs (Intel Xeon).", "Our DFT code, r²SCAN single point with band energies, 2 runs (8 atoms, 72 k-points): 12 s (bands at 3 k-points) and 27 s (bands at 63 k-points) on 4 vCPUs (Intel Xeon).", "Together these used 8.1 vCPU-minutes."]}}